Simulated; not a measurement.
{"material": "amorphous Zn₄₀Sn₃₁Al₁₉Ga₁₀ oxide", "family": "amorphous oxide semiconductors", "design": {"base": "Zn", "second": "Al", "second_percent": 19, "third": "Sn", "third_percent": 31, "fourth": "Ga", "fourth_percent": 10}, "nominal_atomic_percent": {"Al": 7.74, "Ga": 4.07, "O": 59.27, "Sn": 12.63, "Zn": 16.29}, "method": "One cell of this glass, which learned potentials quenched from the melt and DFT then relaxed. One cell's values scatter about the glass's. Springs kept the hot anions from pairing. So fast a quench leaves more disorder than a real glass has, and the composition may really crystallise or unmix. VASP then calculated the cells in r²SCAN+rVV10 at one k-point, without spin. A cell counts as relaxed if no force is over 0.15 eV/Å. A learned potential proposes how the ions follow a strain or a field, and directions in which it slides are pinned. That can leave one cell's modulus a fifth too high. The moduli are Voigt's averages, an upper bound. Neighbours are counted within 1.32 times the cation's usual distance to its three nearest anions, and their means are over the cations. The mean bond length averages each kind of bond's median. The formation energy is from the elements' crystals and molecules, whose runs had their own cutoff and k-meshes, with no correction. The electrons' responses are plain r²SCAN's. ε∞ is from our DFT code, by perturbation theory on a 3×3×3 mesh, with the cells as VASP had relaxed them. The ions' part of κ is VASP's, with Born charges from a finite field at one k-point. The spectrum is VASP's, of independent electrons on a 3×3×3 mesh, with the empty bands raised by HSE06's shift. Tauc's line is fitted where α is 30,000 to 200,000 per cm, and no gap is given where it ends well below the cells' lowest transitions. The index is at 633 nm, from our DFT code's ε∞, with that spectrum's dispersion.", "check_against_measurements": {"summary": "Against measurements on dense films and bulk glasses of oxides and oxynitrides, this method's mean error, and its root-mean-square error in a change, were: density 1% low and 5% (45 cases); Young's modulus 18% low and 21% (29 cases); index 1% high and 3% (34 cases); dielectric constant κ 3% low and 37% (76 cases); Tauc gap 13% low and 23% (31 cases, and 1 with no value). Over amorphous materials of all sorts, they were 1% high and 2% for 50 bond lengths, and 1% high and 13% for 53 coordination numbers. No formation energy or thermal conductivity was compared. Those cases had ε∞ from VASP's finite field at one k-point, so the index and κ with our DFT code's ε∞ haven't been compared with measurements.", "properties": {"density": {"bar": "met", "least_change_taken_as_resolved": "12%"}, "Young's modulus": {"bar": "missed, with an error in a change of 21% (23% among films), against a bar of 11% and 64% for predicting no change", "least_change_taken_as_resolved": "26%"}, "refractive index": {"bar": "missed, with an error in a change of 4.1% among films, against a bar of 3.5% and 19% for predicting no change", "least_change_taken_as_resolved": "7%"}, "dielectric constant κ": {"bar": "missed, with an error in a change of 37% (45% among films), against a bar of 15% and 90% for predicting no change", "least_change_taken_as_resolved": "57%"}, "mean bond length": {"bar": "missed, with an error in a change of 2.7% among films, against a bar of 2% and 22% for predicting no change", "least_change_taken_as_resolved": "4%"}, "mean coordination number": {"bar": "missed, with an error in a change of 13% (15% among films), against a bar of 10% and 69% for predicting no change", "least_change_taken_as_resolved": "17%"}}}, "atoms_in_the_cell": {"Al": 8, "Ga": 4, "O": 61, "Sn": 13, "Zn": 17}, "density_g_per_cm3": 5.483, "youngs_modulus_gpa": 129.705, "mean_coordination": 4.786, "mean_bond_length_angstrom": 1.97, "formation_energy_ev_per_atom": -2.014, "static_dielectric_constant": 12.23, "refractive_index": 1.987, "bulk_modulus_gpa": 115.662, "shear_modulus_gpa": 49.389, "electronic_dielectric_constant": 3.8, "hse06_gap_between_levels_at_gamma_ev": 2.811, "failures": [], "structure_from_the_learned_potential": {"cubic_cell_side_angstrom": 10.783, "positions_angstrom": {"Al": [[10.37, 2.748, 10.22], [5.426, 9.377, 4.908], [3.823, 1.023, 3.504], [5.562, 5.845, 0.431], [2.434, 4.891, 10.523], [10.252, 5.799, 10.772], [0.314, 0.766, 1.061], [8.515, 3.832, 1.713]], "Ga": [[6.077, 7.32, 8.249], [5.669, 3.078, 0.86], [6.215, 2.903, 8.905], [7.117, 10.634, 7.487]], "O": [[1.304, 10.248, 0.385], [5.097, 2.951, 5.207], [1.221, 2.1, 10.667], [0.558, 0.157, 4.923], [7.009, 10.431, 1.181], [0.618, 5.045, 3.895], [4.474, 9.428, 0.154], [9.254, 3.279, 3.205], [10.144, 10.492, 2.302], [8.106, 0.585, 4.017], [4.378, 7.052, 7.77], [6.871, 10.492, 9.287], [9.641, 1.32, 0.106], [2.095, 8.214, 9.271], [7.108, 5.939, 7.295], [5.337, 10.657, 3.663], [5.346, 1.994, 10.249], [5.9, 5.313, 4.345], [0.766, 0.27, 8.24], [10.609, 6.916, 1.315], [8.117, 3.188, 8.748], [9.546, 9.288, 10.438], [0.053, 2.91, 8.501], [3.93, 8.502, 4.603], [7.715, 5.347, 1.823], [0.914, 5.492, 9.815], [4.893, 4.516, 1.691], [3.182, 5.7, 3.739], [8.911, 0.58, 7.072], [6.708, 8.191, 4.639], [9.084, 6.369, 9.641], [5.637, 7.086, 1.899], [2.653, 10.611, 2.881], [3.888, 5.914, 10.439], [1.671, 9.1, 6.397], [1.251, 7.731, 4.042], [9.96, 4.684, 6.78], [8.01, 3.376, 5.701], [4.96, 2.005, 2.439], [9.74, 4.102, 0.417], [3.663, 0.701, 8.494], [2.781, 7.728, 1.645], [2.896, 3.737, 9.295], [2.846, 2.685, 3.718], [5.242, 4.019, 7.716], [9.363, 8.918, 5.459], [3.306, 0.549, 5.198], [5.604, 10.298, 6.393], [0.576, 1.875, 2.426], [10.501, 2.501, 5.361], [2.64, 2.503, 6.895], [1.862, 4.825, 1.403], [7.34, 2.524, 1.535], [2.103, 5.867, 7.022], [6.284, 7.215, 10.125], [6.272, 1.671, 7.462], [6.345, 4.444, 10.319], [8.562, 6.139, 4.653], [7.384, 8.534, 7.643], [10.318, 8.589, 8.027], [8.121, 8.235, 2.388]], "Sn": [[9.651, 4.471, 4.797], [7.204, 6.644, 3.221], [2.041, 1.939, 8.775], [2.158, 9.516, 4.527], [10.553, 9.994, 6.624], [1.41, 6.504, 2.453], [6.355, 4.395, 6.106], [4.433, 1.372, 6.689], [9.985, 1.247, 3.709], [4.389, 4.055, 3.596], [9.278, 2.643, 7.17], [6.707, 0.902, 2.619], [0.608, 9.453, 9.502]], "Zn": [[2.618, 7.816, 7.456], [8.142, 7.495, 6.098], [1.689, 1.951, 5.349], [9.75, 8.72, 1.512], [1.86, 6.12, 5.193], [5.019, 0.118, 9.812], [6.27, 8.697, 0.787], [0.574, 5.133, 7.965], [1.377, 3.521, 2.681], [7.818, 5.124, 9.089], [8.242, 0.123, 10.527], [2.922, 9.686, 1.258], [8.401, 9.365, 3.909], [3.704, 5.139, 8.055], [8.689, 8.155, 9.072], [3.563, 7.786, 10.378], [4.126, 7.331, 3.071]]}}, "structure_relaxed_by_dft": {"cubic_cell_side_angstrom": 10.771, "positions_angstrom": {"Al": [[10.371, 2.742, 10.212], [5.417, 9.359, 4.903], [3.808, 1.03, 3.503], [5.543, 5.831, 0.422], [2.436, 4.869, 10.514], [10.241, 5.792, 10.757], [0.326, 0.761, 1.068], [8.51, 3.815, 1.704]], "Ga": [[6.073, 7.322, 8.225], [5.65, 3.067, 0.863], [6.196, 2.901, 8.901], [7.113, 10.624, 7.469]], "O": [[1.305, 10.231, 0.387], [5.093, 2.952, 5.197], [1.23, 2.087, 10.664], [0.549, 0.159, 4.919], [6.999, 10.42, 1.187], [0.615, 5.046, 3.885], [4.483, 9.4, 0.167], [9.246, 3.267, 3.199], [10.131, 10.473, 2.308], [8.092, 0.584, 4.023], [4.371, 7.061, 7.744], [6.873, 10.493, 9.276], [9.637, 1.323, 0.122], [2.089, 8.203, 9.265], [7.11, 5.94, 7.274], [5.326, 10.647, 3.669], [5.312, 1.98, 10.239], [5.898, 5.308, 4.338], [0.761, 0.267, 8.237], [10.597, 6.904, 1.313], [8.104, 3.183, 8.731], [9.528, 9.28, 10.429], [0.054, 2.897, 8.495], [3.916, 8.498, 4.59], [7.715, 5.328, 1.832], [0.918, 5.478, 9.811], [4.872, 4.514, 1.69], [3.18, 5.704, 3.747], [8.908, 0.583, 7.061], [6.697, 8.176, 4.627], [9.083, 6.365, 9.62], [5.631, 7.061, 1.884], [2.639, 10.609, 2.872], [3.884, 5.895, 10.408], [1.667, 9.095, 6.388], [1.241, 7.727, 4.035], [9.949, 4.689, 6.768], [8.004, 3.377, 5.694], [4.946, 2.001, 2.44], [9.735, 4.097, 0.414], [3.656, 0.675, 8.481], [2.777, 7.717, 1.635], [2.901, 3.717, 9.289], [2.842, 2.689, 3.722], [5.236, 4.037, 7.713], [9.349, 8.914, 5.45], [3.297, 0.546, 5.19], [5.586, 10.278, 6.388], [0.581, 1.864, 2.435], [10.492, 2.504, 5.36], [2.648, 2.5, 6.892], [1.871, 4.813, 1.407], [7.334, 2.511, 1.532], [2.096, 5.865, 7.016], [6.282, 7.196, 10.105], [6.262, 1.678, 7.44], [6.342, 4.429, 10.313], [8.559, 6.138, 4.637], [7.378, 8.544, 7.624], [10.302, 8.573, 8.012], [8.099, 8.218, 2.365]], "Sn": [[9.639, 4.472, 4.787], [7.193, 6.632, 3.213], [2.045, 1.929, 8.767], [2.144, 9.512, 4.516], [10.539, 9.986, 6.619], [1.413, 6.495, 2.451], [6.348, 4.388, 6.099], [4.424, 1.356, 6.68], [9.972, 1.243, 3.714], [4.379, 4.06, 3.594], [9.274, 2.644, 7.163], [6.695, 0.901, 2.624], [0.599, 9.433, 9.495]], "Zn": [[2.619, 7.823, 7.447], [8.146, 7.479, 6.09], [1.687, 1.98, 5.342], [9.743, 8.703, 1.513], [1.858, 6.124, 5.194], [5.018, 0.096, 9.809], [6.297, 8.672, 0.791], [0.557, 5.16, 7.961], [1.36, 3.517, 2.681], [7.809, 5.121, 9.082], [8.231, 0.139, 10.525], [2.932, 9.679, 1.258], [8.392, 9.35, 3.891], [3.69, 5.144, 8.049], [8.666, 8.151, 9.063], [3.562, 7.772, 10.364], [4.13, 7.333, 3.058]]}}, "run_times": ["melt and quench on the learned potential PET-MAD-S 1.6, 6 runs (98 to 103 atoms): 7,706 to 10,529 s each on 4 vCPUs (AMD EPYC).", "r²SCAN response to a field in our DFT code, 4 runs (98 to 103 atoms): 24 to 29 s each on one H100."]}